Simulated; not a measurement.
{"formula": "C20H17GeN", "space_group": "P-1", "property": "electric field gradients and quadrupole couplings", "method": {"name": "r²SCAN+rVV10", "program": "dft", "known_error": "In our tests on 74 crystals, 83 quadrupole couplings of various elements lay typically 10% from the measured ones, and within 25% four times in five, though small ones can be far off."}, "notes": ["The gradients are for atoms at rest. Vzz is the tensor's principal value of largest size. A coupling is the size of eQVzz/h, for the isotope's tabulated quadrupole moment Q (Stone, IAEA, INDC(NDS)-0833, 2021). A site's number counts its element's sites in the structure's order.", "Our tests had no ²H, and no ¹⁴N in a molecule. Where water or a CH₃, NH₃ or NH₄ group turns, a measured coupling is an average, and can be far smaller.", "The remaining notes are on the crystal's structure and ground state.", "In a crystal of molecules, the gap in r²SCAN+rVV10 was typically 35 to 45% narrower than by G₀W₀ in our tests."], "values": {"sites": {"N": {"Vzz_1e21_V_per_m2": -7.71, "asymmetry": 0.16, "Vzz_axis": "towards a neighbouring C", "isotope": "14N", "quadrupole_coupling_size_MHz": 3.81, "highest_NQR_line_MHz": 3.01}, "H1": {"Vzz_1e21_V_per_m2": 2.82, "asymmetry": 0.06, "isotope": "2H", "quadrupole_coupling_size_MHz": 0.195, "highest_NQR_line_MHz": 0.149}, "H2": {"Vzz_1e21_V_per_m2": 2.88, "asymmetry": 0.05, "isotope": "2H", "quadrupole_coupling_size_MHz": 0.199, "highest_NQR_line_MHz": 0.152}, "H3": {"Vzz_1e21_V_per_m2": 2.79, "asymmetry": 0.06, "isotope": "2H", "quadrupole_coupling_size_MHz": 0.193, "highest_NQR_line_MHz": 0.147}, "H4": {"Vzz_1e21_V_per_m2": 2.85, "asymmetry": 0.07, "isotope": "2H", "quadrupole_coupling_size_MHz": 0.197, "highest_NQR_line_MHz": 0.151}, "H5": {"Vzz_1e21_V_per_m2": 2.79, "asymmetry": 0.06, "isotope": "2H", "quadrupole_coupling_size_MHz": 0.193, "highest_NQR_line_MHz": 0.148}, "H6": {"Vzz_1e21_V_per_m2": 2.78, "asymmetry": 0.06, "isotope": "2H", "quadrupole_coupling_size_MHz": 0.192, "highest_NQR_line_MHz": 0.147}, "H7": {"Vzz_1e21_V_per_m2": 2.72, "asymmetry": 0.05, "isotope": "2H", "quadrupole_coupling_size_MHz": 0.188, "highest_NQR_line_MHz": 0.143}, "H8": {"Vzz_1e21_V_per_m2": 2.84, "asymmetry": 0.06, "isotope": "2H", "quadrupole_coupling_size_MHz": 0.196, "highest_NQR_line_MHz": 0.15}, "H9": {"Vzz_1e21_V_per_m2": 2.86, "asymmetry": 0.05, "isotope": "2H", "quadrupole_coupling_size_MHz": 0.197, "highest_NQR_line_MHz": 0.151}, "H10": {"Vzz_1e21_V_per_m2": 2.91, "asymmetry": 0.05, "isotope": "2H", "quadrupole_coupling_size_MHz": 0.201, "highest_NQR_line_MHz": 0.153}, "H11": {"Vzz_1e21_V_per_m2": 2.87, "asymmetry": 0.05, "isotope": "2H", "quadrupole_coupling_size_MHz": 0.198, "highest_NQR_line_MHz": 0.151}, "H12": {"Vzz_1e21_V_per_m2": 2.77, "asymmetry": 0.05, "isotope": "2H", "quadrupole_coupling_size_MHz": 0.191, "highest_NQR_line_MHz": 0.146}, "H13": {"Vzz_1e21_V_per_m2": 2.88, "asymmetry": 0.06, "isotope": "2H", "quadrupole_coupling_size_MHz": 0.199, "highest_NQR_line_MHz": 0.152}, "H14": {"Vzz_1e21_V_per_m2": 2.86, "asymmetry": 0.05, "isotope": "2H", "quadrupole_coupling_size_MHz": 0.198, "highest_NQR_line_MHz": 0.151}, "H15": {"Vzz_1e21_V_per_m2": 2.89, "asymmetry": 0.07, "isotope": "2H", "quadrupole_coupling_size_MHz": 0.2, "highest_NQR_line_MHz": 0.153}, "H16": {"Vzz_1e21_V_per_m2": 2.84, "asymmetry": 0.06, "isotope": "2H", "quadrupole_coupling_size_MHz": 0.196, "highest_NQR_line_MHz": 0.15}, "H17": {"Vzz_1e21_V_per_m2": 2.85, "asymmetry": 0.06, "isotope": "2H", "quadrupole_coupling_size_MHz": 0.197, "highest_NQR_line_MHz": 0.151}, "Ge": {"Vzz_1e21_V_per_m2": 7.92, "asymmetry": 0.11, "isotope": "73Ge", "quadrupole_coupling_size_MHz": 37.5, "highest_NQR_line_MHz": 6.25}, "C1": {"Vzz_1e21_V_per_m2": 2.76, "asymmetry": 0.2}, "C2": {"Vzz_1e21_V_per_m2": 3.2, "asymmetry": 0.05}, "C3": {"Vzz_1e21_V_per_m2": 3.27, "asymmetry": 0.05}, "C4": {"Vzz_1e21_V_per_m2": 3.24, "asymmetry": 0.05}, "C5": {"Vzz_1e21_V_per_m2": 2.94, "asymmetry": 0.16}, "C6": {"Vzz_1e21_V_per_m2": 3.24, "asymmetry": 0.03}, "C7": {"Vzz_1e21_V_per_m2": 2.67, "asymmetry": 0.21}, "C8": {"Vzz_1e21_V_per_m2": 3.27, "asymmetry": 0.03}, "C9": {"Vzz_1e21_V_per_m2": 2.71, "asymmetry": 0.21}, "C10": {"Vzz_1e21_V_per_m2": -3.77, "asymmetry": 0.02}, "C11": {"Vzz_1e21_V_per_m2": 1.73, "asymmetry": 0.3}, "C12": {"Vzz_1e21_V_per_m2": 3.03, "asymmetry": 0.07}, "C13": {"Vzz_1e21_V_per_m2": 3.32, "asymmetry": 0.06}, "C14": {"Vzz_1e21_V_per_m2": 3.17, "asymmetry": 0.14}, "C15": {"Vzz_1e21_V_per_m2": 3.06, "asymmetry": 0.14}, "C16": {"Vzz_1e21_V_per_m2": 3.01, "asymmetry": 0.16}, "C17": {"Vzz_1e21_V_per_m2": 2.96, "asymmetry": 0.16}, "C18": {"Vzz_1e21_V_per_m2": 2.81, "asymmetry": 0.2}, "C19": {"Vzz_1e21_V_per_m2": 3.2, "asymmetry": 0.11}, "C20": {"Vzz_1e21_V_per_m2": 3.09, "asymmetry": 0.08}}}, "structure": {"cell": {"a": 9.23, "b": 9.326, "c": 9.578, "alpha": 92.33, "beta": 108.05, "gamma": 98.17}, "sites": [["N", "2i", 0.1736, 0.1293, 0.0141], ["H", "2i", 0.0262, 0.8, 0.5434], ["H", "2i", 0.0653, 0.0675, 0.676], ["H", "2i", 0.0782, 0.8588, 0.8704], ["H", "2i", 0.0874, 0.6725, 0.1266], ["H", "2i", 0.1336, 0.4233, 0.7514], ["H", "2i", 0.167, 0.9364, 0.179], ["H", "2i", 0.2485, 0.4666, 0.0932], ["H", "2i", 0.3095, 0.6152, 0.5825], ["H", "2i", 0.3224, 0.0419, 0.4332], ["H", "2i", 0.3426, 0.0959, 0.8144], ["H", "2i", 0.3562, 0.921, 0.9909], ["H", "2i", 0.3783, 0.3906, 0.2371], ["H", "2i", 0.3929, 0.8805, 0.6336], ["H", "2i", 0.4136, 0.4888, 0.8691], ["H", "2i", 0.4435, 0.3915, 0.5143], ["H", "2i", 0.4667, 0.7413, 0.2674], ["H", "2i", 0.4722, 0.2617, 0.0114], ["Ge", "2i", 0.135, 0.4163, 0.3009], ["C", "2i", 0.0846, 0.6358, 0.8013], ["C", "2i", 0.0964, 0.2136, 0.5162], ["C", "2i", 0.1498, 0.7763, 0.8685], ["C", "2i", 0.1477, 0.1385, 0.6401], ["C", "2i", 0.1543, 0.7167, 0.2385], ["C", "2i", 0.1813, 0.5328, 0.803], ["C", "2i", 0.1937, 0.6243, 0.3508], ["C", "2i", 0.1995, 0.8665, 0.2675], ["C", "2i", 0.2018, 0.3065, 0.4699], ["C", "2i", 0.212, 0.2412, 0.0826], ["C", "2i", 0.2576, 0.3797, 0.1673], ["C", "2i", 0.2794, 0.6848, 0.4934], ["C", "2i", 0.2861, 0.9253, 0.4097], ["C", "2i", 0.3044, 0.1555, 0.7185], ["C", "2i", 0.3085, 0.8125, 0.9365], ["C", "2i", 0.326, 0.8346, 0.5226], ["C", "2i", 0.3403, 0.5699, 0.8697], ["C", "2i", 0.359, 0.3219, 0.5494], ["C", "2i", 0.4041, 0.7097, 0.9363], ["C", "2i", 0.4107, 0.2469, 0.6731]], "relaxed_in": "r²SCAN+rVV10", "starting_structure": "a measured one from the Crystallography Open Database"}, "ground_state": {"method": "r²SCAN+rVV10", "program": "dft", "energy_above_hull_meV_per_atom": 196, "magnetic_order": "none"}, "notes_on_the_results": {"notes": ["By Löwdin's projections, N's p orbital along the axis of Vzz holds 1.49 electrons, and the two across it 1.13 each on average. These counts move charge from anions to cations, so they compare only between sites with like neighbours, and to about 0.03 electron. In our tests such counts followed large changes of a gradient, but not always those of about 10%."]}, "run_times": {"this_property": ["r²SCAN+rVV10 single point with electric field gradients (78 atoms, 60 k-points): 33 s on 16 vCPUs (AMD EPYC).", "r²SCAN+rVV10 single point (78 atoms, 60 k-points): 96 s on 16 vCPUs (Intel Xeon).", "Together these used 34 vCPU-minutes."]}}